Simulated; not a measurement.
{"film": "Ir", "face": "Ir(111)", "precursor": "Ir(cod)Cp", "co_reactants": ["CH3CH2I", "H2"], "abbreviations": {"cod": "1,5-cyclooctadiene, C8H12", "CpH": "cyclopentadiene, C5H6", "Cp": "cyclopentadienyl, C5H5"}, "about": "A calculated cycle of thermal atomic layer deposition (ALD), in growth on one face of the film itself, so it says nothing of nucleation on another material. Its values are calculated, and use a measurement only where they say so. The precursor and the process may never have been tried, and volatility wasn't calculated. * marks an adsorbed species, (g) a gas and (s) a solid. Formulas show which atoms are joined, and no multiple bonds.", "caveat": "In rev-vdW-DF2's tests of this slab with Cl, CO and an adatom, a finer k-mesh than the energies' moved an energy of adsorption by up to 0.02 eV (1.0%), a wider cell (where the site was the same) by 0.05 eV (2.3%), and more held layers by 0.06 eV (2.9%), where the percentages are of those energies' mean size.", "series": ["Thermal ALD on Ir(111) with CH3CH2I and then H2, in which the metal's precursor changes", "Thermal ALD on Ir(111) from Ir(cod)Cp, in which the co-reactant changes", "Thermal ALD from Ir(cod)Cp and CH3CH2I and then H2, in which the film or its face changes"], "conditions": "Ir(cod)Cp at 10 Pa for 2 s, then CH3CH2I at 100 Pa for 10 s, then H2 at 100 Pa for 10 s, each followed by 5 s in vacuum.", "method": {"slab": "The slab was cut from the crystal at rev-vdW-DF2's lattice (a = 3.859 Å), and is 11.1 Å thick, with its lowest 67% of atoms held.", "dft": "Plane-wave PAW DFT in our DFT code. Each adsorbed fragment and each step was calculated alone on a slab about 11 to 14 Å wide. Learned potentials proposed poses and paths, and rev-vdW-DF2 gave the structures and the adsorbates' harmonic vibrations. r²SCAN+rVV10, optB88-vdW and RPBE are single points on those. optB88-vdW is close kin to rev-vdW-DF2, so their agreement shows little. RPBE has no dispersion, and can leave a molecule unbound on those structures, which acts as a false barrier to its landing, so its kinetics means little for bulky precursors.", "network": "The steps were listed by rule: the loss of each ligand, the scissions of small fragments, chosen transfers of H and of ligands, and the ways to volatile products. A step outside that list may be faster. A metal complex or silane that any of our cycles doses is taken only in the pose in which it lands, even where a step makes it on the face. Some have a form that is lower by 0.2 to about 2 eV, so such a step can be far too slow. A larger ligand breaks down only by the one or two routes that a rough search with the learned potential PET-MAD found easiest, and takes H in one order. That choice matters: for one Ru precursor, adding other cycles' carbon fragments cut the growth 7 to 600 times, and the precursor's own deposition thousands of times.", "rates": "Harmonic transition-state theory, on the adsorbates' own modes less a saddle's lowest, with those under 50 cm⁻¹ raised to that, and ideal gases with their full entropy. There's no tunnelling, and equivalent paths count once. Diffusion and a molecule's landing in its adsorbed state are assumed to have no barrier. An atom joins or leaves a solid, with no barrier, as a bare adatom. On a flat face a lone one usually lies well above the solid, so the last ligand may leave more easily at a real step or island. A metal atom can also do so with one of the face's O, as at a kink, and in a further run with one halogen. Either can give etching, which may or may not be real. Where DFT's layers of a compound film's own elements, or of Al or Zn, gather into islands, atoms also pass straight between those and the solids, which can speed etching as well as growth, though a step's values are a lone adatom's. Other atoms first have to leave theirs.", "simulation": "Our own mean-field rate equations, with 15 sites a nm² and nothing fitted to measurements, ran from the clean face for up to 100 cycles. Residues can go on building up for thousands, so even a growth that isn't marked as still changing may later fall, or stop. By-products never return, one with a metal, Si or B but no C or H leaves no faster than its vapour pressure in that functional allows (where it isn't also a reactant, and the calculated solids and 100 Pa of O2 can make it up; RPBE's is often many powers of ten above the others', and can give false etching), and the face keeps its structure. In a cycle, residues stay on top and block the face, and a solid that their chemical potentials favour is only noted. The precursor was also run by itself, on the steps that all its cycles on this face share, and once more with its metal's carbides, nitrides, oxides and phosphides free to grow and one atomic layer of the film within reach. Any carbon of its own can also become graphite, with no barrier, in a third such run, and in no other. In those three its own O, and its N except on a nitride, are crowded as its other fragments are. No other solid has a surface of its own, so the model can miss the growth of an oxide that ends a real window. The cycles ended sooner only where they repeated exactly, or were very slow to integrate. Any others are marked as still changing if their deposit varied by over 5% plus 0.005 atoms a nm² in the last 30, unless they swing. A swing's mean can depend on the time steps. Bare foreign adatoms that are under 1e-20 a site name no solid, unless the face also holds islands of them, or bare carbon chains.", "crowding": "A fragment's binding weakens as in DFT's layers of it, or of one with the same two or more atoms other than H, and steeply beyond the densest, which a small cell can make too sharp for a large ligand. Any other, and NH3, is raised by the layer's spreading pressure times its van der Waals footprint, and if it's volatile by at most its binding. Any attraction in DFT's layers is left out, unless single atoms gather into islands. A gas with a calculated vapour pressure counts as volatile above 1e-4 Pa, a sharp switch that can itself start or stop the growth. Only this cycle's own layers lend their curves, so another cycle on this face may crowd the same fragment differently. A molecule that may lie on top of the layer takes almost no room, so one that evaporates slowly can pile up past a layer. A metal complex's saddle is raised as its reactants are, and any other by the mean of its two sides. There are no hydrogen bonds between unlike species, so NH3 and H2O are hindered too much. In 5678 of our rev-vdW-DF2 calculations of a fragment or a saddle in a layer of another, made after this rule was chosen, the mean rise was 0.52 eV, and 0.80 eV by this rule, whose mean error was 0.50 eV (77% of the rises' mean size). 40% of those layers were of O, CO, Cl or F, and 75% on pure metals. A full layer can jam, since a step's products need their whole size in it, which can give a false lack of growth. Growth can be very sensitive to those sizes: making one residue 7% smaller cut one cycle's a hundredfold, and giving fragments that differ only in H their own sizes, in place of one, moved some onsets by over 200 K, in several functionals alike. The model also assumes that H crowds only H, that bare metal atoms crowd only each other, that a co-reactant's own O, N, halogen, Si, B, Al or Zn species crowd only each other (but for O beside a halide or oxide precursor), and that all the rest crowd each other. In DFT's layers those groups do crowd each other. The assumption stands in for a real layer's defects and for reactions on top of it, so the groups' amounts can add up to more than a real face holds. One further run has a single group. Where a layer was calculated in two cells, and its lone fragment binds more strongly in the wider one than in the narrower, that gain is left out, as is any smaller repulsion."}, "checks_against_measurements": ["This model missed our pass mark against published processes (70% of each outcome right, and temperatures within 50 K, better than guessing their median and 75% in order). So did an earlier version, whose cases guided its changes. It ran at its own doses, on flat faces, and is fitted to no case, but wasn't built blind to any. Growth counted, self-limited or not, at any temperature that the paper tried, unless one foreign solid stayed favoured. The figures are rev-vdW-DF2's. Its new cases are too few for a pass. Of 6 processes that grew the metal, it grew it in 3, but all of those are just old cases with one more dose. In 6 that grew an oxide or a nitride, it grew no metal, but nothing else either. For 7 precursors, its temperatures of decomposition were a mean 219 K from the published ones (42% of the absolute temperature; +162 K with its sign), or 120 K (23%; +40 K) if their carbon can become graphite, against 85 K for guessing their median. Many of the published ones are only upper bounds, and one is disputed. On the old cases, which are no test of the changes, it grew the metal in 19 of the 24 that did (RPBE in 4, and rev-vdW-DF2 in 2 if every adsorbate crowds every other), and wrongly in 3 of the 11 that didn't. It was off by 78 K (16%; +58 K) in 18 lowest reported temperatures of growth, against 47 K for guessing, and by 267 K (50%; +255 K) in 8 of decomposition, or 126 K (24%; +37 K) with graphite, against 86 K. Temperatures outside 50 to 650 °C count as those ends, and without graphite 9 of the 15 precursors didn't decompose below 650 °C. Most of the processes that grew the metal burn the ligands of Ru, Rh or Ir, and none confirms the model's growth from a chloride, or of a silicide or an aluminide.", "Against the tabulated enthalpies of 26 whole reactions of 12 precursors (halides, carbonyls and RuO₄), for each molecule of precursor, the mean absolute error was 1.57 eV (47% of the mean size) in rev-vdW-DF2, 1.59 (47%) in r²SCAN+rVV10, 1.94 (57%) in optB88-vdW and 1.76 (52%) in RPBE. Every one was too far uphill in every method, so the methods' spread doesn't show this error. VASP repeated three of them in all but RPBE, and was a further 0.05 to 0.36 eV uphill (2% to 13% of the error). In rev-vdW-DF2, 93 differences between them of over 0.3 eV (5.1 on average) were 15% off, and 95% had the right sign. So rev-vdW-DF2 missed our pass mark (0.5 eV and 15%). For 3 that burn two precursors' ligands, the mean absolute error was 5.53 eV (8.9% of the mean size) in rev-vdW-DF2, 4.46 (7.1%) in r²SCAN+rVV10, 5.67 (9.1%) in optB88-vdW and 4.88 (7.8%) in RPBE. So rev-vdW-DF2 missed our pass mark (the same).", "Against 15 barriers of small molecules on Ru, Rh, Ir and NiAl, derived from measurements (three are those of functionals that match molecular beams, one of them RPBE), the mean absolute error was 0.41 eV (46% of the mean size) in rev-vdW-DF2, 0.50 (55%) in r²SCAN+rVV10, 0.35 (39%) in optB88-vdW and 0.16 (18%) in RPBE. On average rev-vdW-DF2 put the 7 from the gas 0.56 eV (77%) too low, the 5 splittings on the surface 0.29 eV (31%) too low and the 3 recombinations 0.28 eV (22%) too high. In rev-vdW-DF2, 29 differences between them of over 0.2 eV (0.87 on average) were 58% off, and 86% had the right sign. So rev-vdW-DF2 missed our pass mark (0.2 eV and 25%, with differences under 50% off and 85% right in sign). RPBE met it. Trends between faces are barely tested. No measured case had a halogen, a precursor or a large ligand, or was on Mo or a silicide.", "Against 9 binding energies of H, O and small molecules on Ru, Rh and Ir, derived from measurements, the mean absolute error was 0.33 eV (29% of the mean size) in rev-vdW-DF2, 0.49 (43%) in r²SCAN+rVV10, 0.33 (29%) in optB88-vdW and 0.29 (25%) in RPBE. In rev-vdW-DF2, all of them were too strong. RPBE's error is mostly that of NH₃ and two alkanes, which it binds too weakly or not at all. In rev-vdW-DF2, 7 differences between them of over 0.2 eV (0.61 on average) were 25% off, and 100% had the right sign. So rev-vdW-DF2 missed our pass mark (0.2 eV and 25%, with differences under 50% off and 85% right in sign). Trends between faces are barely tested. No measured case had a halogen, a precursor or a large ligand, or was on Mo or a compound."], "this_network": {"fragments": 78, "steps": {"with a saddle": 93, "with no saddle on their lowest proposed path": 1, "with an estimated top": 3, "dropped, since a fragment of theirs falls apart by itself": 3}, "layers": 10}, "how_steps_are_given": "Each functional's list is the reaction energy and the barrier (electronic, in eV), and log10 of the rate constant per second at 200, 300 and 400 °C. All are for the bare face, and count from reactants that lie apart, so crowding changes them. A rate is the constant times each reactant's coverage, and a landing's is for one site at its dose's pressure. The bonds and the prefactor are rev-vdW-DF2's, and the prefactor goes with the electronic barrier at 300 °C. The lists of fastest steps rank only scissions, chosen transfers and desorption, and not additions or most other reverse steps, which may be faster.", "cycle": {"simulation": "rev-vdW-DF2's at 375 °C", "outcome": "self-limited growth, with solid C favoured", "its last cycle's balance for each Ir atom, to two figures, without traces but with side reactions, which an endless supply of gas can make huge": "Ir(cod)Cp(g) + 0.2 CH3CH2I(g) + 15 H2(g) → Ir(s) + 1.2 C2H4(g) + 11 CH4(g) + 0.2 HI(g)", "route": "One closed route along that cycle's net flows, for one unit of Ir. Others run beside it, so its net reaction needn't be the balance. On balance this route takes up no CH3CH2I.", "net": {"reaction": "Ir(cod)Cp(g) + 35/2 H2(g) → Ir(s) + 13 CH4(g)", "electronic energy, and free energy at 200, 300 and 400 °C with each gas at 1 bar, in eV": {"rev-vdW-DF2": [-14.33, -9.67, -9.22, -8.72], "r²SCAN+rVV10": [-16.05, -11.38, -10.94, -10.43], "optB88-vdW": [-14.33, -9.66, -9.21, -8.71], "RPBE": [-16.18, -11.52, -11.07, -10.56]}, "agreement": "The functionals agree on the sign at 300 °C, where they differ by up to 1.86 eV, or 18% of its mean size.", "by_other_methods": {"about": "Enthalpy at 298 K, partly from measurement. The gases and the solid's free atoms are in each method, in Gaussians, with rev-vdW-DF2's vibrations. The atoms condense by their elements' measured enthalpies of sublimation (CRC Handbook, 2000), and a compound forms from its elements in rev-vdW-DF2. It has no spin–orbit coupling, whose lowering of a heavy atom would put deposition further downhill. No rate or simulation uses it. Against the tabulated enthalpies of 12 reductions of gaseous halides and oxides by H₂, the mean absolute error was 0.46 eV (20% of the mean size) in ωB97M-V, 0.55 (23%) in ωB97M(2) and 0.35 (15%) in CCSD(T). So ωB97M-V missed our pass mark (0.5 eV and 15%). On the 26 reactions by which the slabs' methods were checked, the mean absolute error was 0.72 eV (21% of the mean size) in ωB97M-V, 0.85 (25%) in ωB97M(2) and 0.32 (9.4%) in CCSD(T). On the 3 that burn ligands, the mean absolute error was 1.68 eV (2.7% of the mean size) in ωB97M-V, 1.68 (2.7%) in ωB97M(2) and 0.32 (2.1%) in CCSD(T) (on the 1 that gave a value). No scored case had Rh or Ir.", "enthalpy_at_25_°C_eV": {"CCSD(T)": -12.25, "ωB97M-V": -12.94, "ωB97M(2)": -12.07}}}, "doses": [{"dose": "Ir(cod)Cp", "sum": "Ir(cod)Cp(g) → Ir(s) + CCHCHCHC* + 2 CCHCHC* + 5 H2(g)", "steps": [{"step": "Ir(cod)Cp(g) → Ir(cod)(Cp)*", "rev-vdW-DF2": [-1.22, 0.0, 3.6, 3.6, 3.5], "r²SCAN+rVV10": [-1.56, 0.0, 3.6, 3.6, 3.5], "optB88-vdW": [-1.28, 0.0, 3.6, 3.6, 3.5], "RPBE": [0.5, 0.5, -6.6, -5.7, -4.9]}, {"step": "Ir(cod)(Cp)* → Ir(cyclo[CCHCHCHCH])(cod)* + H*", "rev-vdW-DF2": [-2.82, 0.0, 12.9, 12.8, 12.8], "r²SCAN+rVV10": [-3.14, 0.0, 13.0, 12.9, 12.9], "optB88-vdW": [-2.65, 0.01, 12.8, 12.8, 12.8], "RPBE": [-1.84, 0.04, 12.5, 12.5, 12.6], "bonds_at_the_saddle": "C–H 1.34 Å", "log10_prefactor": 12.9}, {"step": "Ir(cyclo[CCHCHCHCH])(cod)* → Ir(cod)* + cyclo[CCHCHCHCH]*", "rev-vdW-DF2": [0.53, 0.65, 6.7, 7.9, 8.7], "r²SCAN+rVV10": [0.52, 0.68, 6.4, 7.7, 8.5], "optB88-vdW": [0.52, 0.54, 7.9, 8.8, 9.5], "RPBE": [0.31, 0.46, 8.7, 9.6, 10.1], "bonds_at_the_saddle": "Ir–C 2.81 Å", "log10_prefactor": 13.6}, {"step": "Ir(cod)* → Ir(cyclo[CCH2CH2CHCHCH2CH2CH])* + H*", "rev-vdW-DF2": [-0.17, 0.68, 6.3, 7.3, 8.0], "r²SCAN+rVV10": [-0.32, 0.57, 7.5, 8.2, 8.8], "optB88-vdW": [-0.05, 0.84, 4.6, 5.8, 6.7], "RPBE": [0.31, 1.16, 1.1, 3.0, 4.3], "bonds_at_the_saddle": "C–H 1.44 Å", "log10_prefactor": 13.2}, {"step": "Ir(cyclo[CCH2CH2CHCHCH2CH2CH])* → Ir* + cyclo[CCH2CH2CHCHCH2CH2CH]*", "note": "Its top is the highest of several saddles.", "rev-vdW-DF2": [1.13, 1.83, -5.1, -1.8, 0.5], "r²SCAN+rVV10": [1.2, 1.95, -6.4, -2.9, -0.4], "optB88-vdW": [1.15, 1.72, -4.0, -0.9, 1.3], "RPBE": [1.54, 1.99, -6.8, -3.2, -0.7], "bonds_at_the_saddle": "Ir–C 2.68 Å", "log10_prefactor": 14.2}, {"step": "cyclo[CCH2CH2CHCHCH2CH2CH]* → cyclo[CCH2CH2CHCCH2CH2CH]* + H*", "rev-vdW-DF2": [-0.47, 0.14, 12.6, 12.7, 12.7], "r²SCAN+rVV10": [-0.57, 0.07, 13.0, 13.1, 13.1], "optB88-vdW": [-0.37, 0.25, 11.4, 11.7, 11.8], "RPBE": [-0.28, 0.3, 10.9, 11.2, 11.5], "bonds_at_the_saddle": "C–H 1.40 Å", "log10_prefactor": 13.9}, {"step": "cyclo[CCH2CH2CHCCH2CH2CH]* → cyclo[CCH2CH2CHCCHCH2CH]* + H*", "rev-vdW-DF2": [-0.38, 0.32, 10.5, 11.0, 11.3], "r²SCAN+rVV10": [-0.43, 0.3, 10.7, 11.1, 11.4], "optB88-vdW": [-0.33, 0.41, 9.6, 10.2, 10.7], "RPBE": [-0.3, 0.4, 9.7, 10.3, 10.7], "bonds_at_the_saddle": "C–H 1.51 Å", "log10_prefactor": 13.8}, {"step": "cyclo[CCH2CH2CHCCHCH2CH]* → cyclo[CCCH2CH2CCHCH2CH]* + H*", "rev-vdW-DF2": [-0.29, 0.32, 10.6, 11.1, 11.4], "r²SCAN+rVV10": [-0.42, 0.21, 11.7, 12.0, 12.2], "optB88-vdW": [-0.24, 0.41, 9.7, 10.3, 10.8], "RPBE": [-0.27, 10.2, 10.8, 11.2], "bonds_at_the_saddle": "C–H 1.46 Å", "log10_prefactor": 13.9}, {"step": "cyclo[CCCH2CH2CCHCH2CH]* → cyclo[CCCH2CH2CCCH2CH]* + H*", "rev-vdW-DF2": [-0.07, 0.69, 6.9, 8.0, 8.8], "r²SCAN+rVV10": [-0.18, 0.62, 7.6, 8.6, 9.3], "optB88-vdW": [-0.02, 0.77, 6.0, 7.3, 8.2], "RPBE": [-0.04, 0.74, 6.3, 7.5, 8.4], "bonds_at_the_saddle": "C–H 1.39 Å", "log10_prefactor": 14.0}, {"step": "cyclo[CCCH2CH2CCCH2CH]* → CCH2CH2CCCH2CHC*", "rev-vdW-DF2": [-0.8, 1.03, 2.8, 4.6, 5.9], "r²SCAN+rVV10": [-0.93, 1.01, 2.9, 4.7, 6.0], "optB88-vdW": [-0.78, 1.07, 2.3, 4.3, 5.6], "RPBE": [-0.93, 1.03, 2.8, 4.6, 5.9], "bonds_at_the_saddle": "C–C 1.93 Å", "log10_prefactor": 13.6}, {"step": "CCH2CH2CCCH2CHC* → CCH2CH2CCCHCHC* + H*", "rev-vdW-DF2": [0.07, 1.09, 3.6, 5.4, 6.6], "r²SCAN+rVV10": [0.11, 1.2, 2.4, 4.3, 5.7], "optB88-vdW": [0.02, 1.11, 3.4, 5.1, 6.4], "RPBE": [0.02, 1.12, 3.2, 5.0, 6.3], "bonds_at_the_saddle": "C–H 1.46 Å", "log10_prefactor": 14.9}, {"step": "CCH2CH2CCCHCHC* → CCH2CH2C* + CCHCHC*", "rev-vdW-DF2": [-0.35, 1.54, -2.4, 0.3, 2.3], "r²SCAN+rVV10": [-0.51, 1.61, -3.2, -0.3, 1.7], "optB88-vdW": [-0.17, 1.6, -3.1, -0.3, 1.8], "RPBE": [-0.23, 1.59, -3.0, -0.1, 1.9], "bonds_at_the_saddle": "C–C 1.94 Å", "log10_prefactor": 13.9}, {"step": "cyclo[CCHCHCHCH]* → CHCHCHCHC*", "rev-vdW-DF2": [-0.77, 0.88, 4.1, 5.6, 6.8], "r²SCAN+rVV10": [-0.87, 0.86, 4.3, 5.9, 7.0], "optB88-vdW": [-0.73, 0.92, 3.6, 5.3, 6.5], "RPBE": [-0.75, 0.9, 3.9, 5.5, 6.7], "bonds_at_the_saddle": "C–C 2.00 Å", "log10_prefactor": 13.4}, {"step": "CHCHCHCHC* → CCHCHCHC* + H*", "rev-vdW-DF2": [-0.17, 0.52, 9.1, 9.9, 10.5], "r²SCAN+rVV10": [-0.21, 0.49, 9.4, 10.2, 10.7], "optB88-vdW": [-0.2, 0.55, 8.8, 9.7, 10.3], "RPBE": [-0.25, 0.49, 9.4, 10.1, 10.7], "bonds_at_the_saddle": "C–H 1.32 Å", "log10_prefactor": 14.4}, {"step": "CCH2CH2C* → CCH2CHC* + H*", "rev-vdW-DF2": [0.28, 0.99, 3.7, 5.4, 6.5], "r²SCAN+rVV10": [0.16, 0.93, 4.4, 5.9, 6.9], "optB88-vdW": [0.35, 1.08, 2.8, 4.6, 5.9], "RPBE": [0.43, 1.15, 2.1, 4.0, 5.3], "bonds_at_the_saddle": "C–H 1.63 Å", "log10_prefactor": 14.1}, {"step": "CCH2CHC* → CCHCHC* + H*", "rev-vdW-DF2": [-0.14, 0.8, 5.8, 7.1, 8.0], "r²SCAN+rVV10": [-0.23, 0.75, 6.4, 7.6, 8.4], "optB88-vdW": [-0.08, 0.9, 4.8, 6.2, 7.3], "RPBE": [-0.02, 0.93, 4.5, 6.0, 7.0], "bonds_at_the_saddle": "C–H 1.47 Å", "log10_prefactor": 14.1}, {"step": "2 H* → H2*", "times": "5", "rev-vdW-DF2": [0.96, 1.01, 4.0, 6.0, 7.3], "r²SCAN+rVV10": [1.18, 1.19, 2.2, 4.4, 6.0], "optB88-vdW": [0.88, 0.95, 4.7, 6.5, 7.8], "RPBE": [0.77, 0.93, 4.9, 6.7, 7.9], "bonds_at_the_saddle": "H–H 0.76 Å", "log10_prefactor": 14.9}, {"step": "H2* → H2(g)", "times": "5", "rev-vdW-DF2": [0.05, 0.05, 11.1, 11.0, 11.0], "r²SCAN+rVV10": [0.06, 0.06, 11.0, 10.9, 10.9], "optB88-vdW": [0.06, 0.06, 11.0, 10.9, 10.9], "RPBE": [-0.02, 0.0, 11.8, 11.6, 11.5], "log10_prefactor": 11.4}, {"step": "Ir* → Ir(s)", "reaction_energy_eV": {"rev-vdW-DF2": -1.83, "r²SCAN+rVV10": -1.93, "optB88-vdW": -1.73, "RPBE": -1.72}}]}, {"dose": "H2", "sum": "CCHCHCHC* + 2 CCHCHC* + 45/2 H2(g) → 13 CH4(g)", "steps": [{"step": "H2(g) → H2*", "times": "45/2", "rev-vdW-DF2": [-0.05, 0.0, 5.8, 5.7, 5.7], "r²SCAN+rVV10": [-0.06, 0.0, 5.8, 5.7, 5.7], "optB88-vdW": [-0.06, 0.0, 5.8, 5.7, 5.7], "RPBE": [0.02, 0.02, 5.8, 5.7, 5.7]}, {"step": "H2* → 2 H*", "times": "45/2", "rev-vdW-DF2": [-0.96, 0.06, 10.7, 10.8, 10.9], "r²SCAN+rVV10": [-1.18, 0.0, 11.3, 11.3, 11.3], "optB88-vdW": [-0.88, 0.07, 10.6, 10.7, 10.8], "RPBE": [-0.77, 0.16, 9.6, 9.9, 10.1], "bonds_at_the_saddle": "H–H 0.76 Å", "log10_prefactor": 11.3}, {"step": "CCHCHCHC* + H* → CHCHCHCHC*", "rev-vdW-DF2": [0.17, 0.69, 4.9, 6.2, 7.1], "r²SCAN+rVV10": [0.21, 0.7, 4.9, 6.1, 7.0], "optB88-vdW": [0.2, 0.75, 4.3, 5.7, 6.7], "RPBE": [0.25, 0.75, 4.3, 5.7, 6.7], "bonds_at_the_saddle": "C–H 1.32 Å", "log10_prefactor": 12.3}, {"step": "CHCHCHCHC* → CHCHCHC* + CH*", "rev-vdW-DF2": [-0.05, 1.13, 2.0, 4.0, 5.5], "r²SCAN+rVV10": [-0.13, 1.17, 1.5, 3.6, 5.1], "optB88-vdW": [0.01, 1.12, 2.1, 4.1, 5.5], "RPBE": [-0.06, 1.06, 2.8, 4.7, 6.0], "bonds_at_the_saddle": "C–C 1.88 Å", "log10_prefactor": 14.0}, {"step": "CCHCHC* + H* → CHCHCHC*", "times": "2", "rev-vdW-DF2": [0.28, 0.6, 6.7, 7.8, 8.5], "r²SCAN+rVV10": [0.63, 6.4, 7.5, 8.3], "optB88-vdW": [0.21, 0.64, 6.3, 7.4, 8.2], "RPBE": [0.22, 0.61, 6.5, 7.7, 8.4], "bonds_at_the_saddle": "C–H 1.46 Å", "log10_prefactor": 13.0}, {"step": "CHCHCHC* → CHCHC* + CH*", "times": "3", "rev-vdW-DF2": [-0.22, 0.89, 4.4, 6.0, 7.1], "r²SCAN+rVV10": [-0.3, 0.92, 4.0, 5.7, 6.8], "optB88-vdW": [-0.18, 0.94, 3.8, 5.5, 6.7], "RPBE": [-0.19, 0.93, 3.9, 5.6, 6.7], "bonds_at_the_saddle": "C–C 1.95 Å", "log10_prefactor": 13.7}, {"step": "CHCHC* → CHC* + CH*", "times": "3", "rev-vdW-DF2": [0.0, 1.27, 0.6, 2.9, 4.5], "r²SCAN+rVV10": [-0.08, 1.32, 0.2, 2.5, 4.1], "optB88-vdW": [0.05, 1.3, 0.4, 2.7, 4.3], "RPBE": [0.01, 1.29, 0.5, 2.8, 4.4], "bonds_at_the_saddle": "C–C 2.00 Å", "log10_prefactor": 14.1}, {"step": "CHC* + H* → C2H2*", "times": "3", "rev-vdW-DF2": [-0.56, 0.78, 5.0, 6.4, 7.4], "r²SCAN+rVV10": [-0.46, 0.82, 4.5, 6.0, 7.1], "optB88-vdW": [-0.61, 0.83, 4.4, 5.9, 7.0], "RPBE": [-0.61, 0.81, 4.7, 6.1, 7.1], "bonds_at_the_saddle": "C–H 1.48 Å", "log10_prefactor": 13.2}, {"step": "C2H2* → 2 CH*", "times": "3", "rev-vdW-DF2": [-0.63, 0.63, 6.7, 7.7, 8.5], "r²SCAN+rVV10": [-0.71, 0.61, 6.9, 7.9, 8.7], "optB88-vdW": [-0.56, 0.67, 6.2, 7.4, 8.2], "RPBE": [-0.58, 0.66, 6.4, 7.5, 8.3], "bonds_at_the_saddle": "C–C 2.33 Å", "log10_prefactor": 13.3}, {"step": "CH* + H* → CH2*", "times": "13", "rev-vdW-DF2": [0.74, 0.82, 3.5, 5.1, 6.3], "r²SCAN+rVV10": [0.85, 0.91, 2.5, 4.3, 5.6], "optB88-vdW": [0.67, 0.78, 3.9, 5.5, 6.5], "RPBE": [0.67, 0.77, 4.0, 5.5, 6.6], "bonds_at_the_saddle": "C–H 1.13 Å", "log10_prefactor": 12.3}, {"step": "CH2* + H* → CH3*", "times": "13", "rev-vdW-DF2": [0.09, 0.4, 8.4, 9.2, 9.7], "r²SCAN+rVV10": [0.17, 0.41, 8.4, 9.1, 9.7], "optB88-vdW": [0.0, 0.43, 8.1, 8.9, 9.5], "RPBE": [-0.06, 0.39, 8.6, 9.3, 9.8], "bonds_at_the_saddle": "C–H 1.51 Å", "log10_prefactor": 12.7}, {"step": "CH3* + H* → CH4*", "times": "13", "rev-vdW-DF2": [0.13, 0.71, 5.5, 6.8, 7.7], "r²SCAN+rVV10": [0.25, 0.75, 5.1, 6.5, 7.4], "optB88-vdW": [0.08, 0.77, 4.9, 6.3, 7.3], "RPBE": [-0.22, 0.69, 5.7, 7.0, 7.9], "bonds_at_the_saddle": "C–H 1.51 Å", "log10_prefactor": 13.0}, {"step": "CH4* → CH4(g)", "times": "13", "rev-vdW-DF2": [0.14, 0.14, 11.4, 11.5, 11.5], "r²SCAN+rVV10": [0.19, 0.19, 10.9, 11.0, 11.1], "optB88-vdW": [0.18, 0.18, 11.0, 11.1, 11.2], "RPBE": [-0.09, 0.0, 13.0, 13.1, 13.1], "log10_prefactor": 12.7}]}]}, "competing_reactions": {"fastest_steps_of_each_reactant_and_ligand": {"Ir(cod)(Cp)*": [{"step": "Ir(cod)(Cp)* → Ir(cyclo[CCHCHCHCH])(cod)* + H*", "values": "as above"}, {"step": "Ir(cod)(Cp)* → Ir(cyclo[CCH2CH2CHCHCH2CH2CH])(Cp)* + H*", "rev-vdW-DF2": [-2.67, 9.7, 10.1, 10.4], "r²SCAN+rVV10": [-3.0, 0.2, 11.5, 11.6, 11.6], "optB88-vdW": [-2.5, 0.62, 7.0, 7.9, 8.5], "RPBE": [-1.42, 1.46, -2.0, 0.5, 2.2], "bonds_at_the_saddle": "C–H 1.35 Å", "log10_prefactor": 13.3}, {"step": "Ir(cod)(Cp)* → Ir(cod)Cp(g)", "rev-vdW-DF2": [1.22, 1.22, 4.9, 7.2, 8.8], "r²SCAN+rVV10": [1.56, 1.56, 1.3, 4.2, 6.2], "optB88-vdW": [1.28, 1.28, 4.2, 6.6, 8.3], "RPBE": [-0.5, 0.0, 13.0, 13.1, 13.1], "log10_prefactor": 17.9}], "CH3CH2I*": [{"step": "CH3CH2I* → C2H5* + I*", "note": "In DFT further bonds parted beyond its top.", "rev-vdW-DF2": [-1.28, 0.21, 11.5, 11.7, 11.9], "r²SCAN+rVV10": [-1.45, 0.22, 11.3, 11.6, 11.8], "optB88-vdW": [-1.26, 0.23, 11.2, 11.5, 11.7], "RPBE": [-1.07, 0.28, 10.7, 11.1, 11.3], "bonds_at_the_saddle": "C–I 2.57 Å", "log10_prefactor": 13.5}, {"step": "CH3CH2I* → CH2CH2I* + H*", "note": "In DFT further bonds parted beyond its top.", "rev-vdW-DF2": [-0.15, 0.22, 11.4, 11.6, 11.8], "r²SCAN+rVV10": [-0.26, 0.23, 11.3, 11.6, 11.8], "optB88-vdW": [-0.14, 0.24, 11.2, 11.5, 11.7], "RPBE": [0.1, 0.29, 10.6, 11.0, 11.3], "bonds_at_the_saddle": "C–H 1.19 Å", "log10_prefactor": 13.5}, {"step": "CH3CH2I* → CH3CH2I(g)", "rev-vdW-DF2": [1.17, 1.17, 4.3, 6.4, 7.8], "r²SCAN+rVV10": [1.42, 1.42, 1.7, 4.2, 5.9], "optB88-vdW": [1.13, 1.13, 4.8, 6.7, 8.1], "RPBE": [0.15, 0.15, 13.0, 13.1, 13.1], "log10_prefactor": 16.7}], "H2*": [{"step": "H2* → H2(g)", "values": "as above"}, {"step": "H2* → 2 H*", "values": "as above"}], "cod*": [{"step": "cod* → cyclo[CCH2CH2CHCHCH2CH2CH]* + H*", "rev-vdW-DF2": [-0.43, 0.13, 12.6, 12.6, 12.6], "r²SCAN+rVV10": [-0.46, 0.09, 13.0, 12.9, 12.9], "optB88-vdW": [-0.35, 0.25, 11.3, 11.5, 11.7], "RPBE": [-0.35, 0.22, 11.5, 11.8, 11.9], "bonds_at_the_saddle": "C–H 1.46 Å", "log10_prefactor": 13.7}, {"step": "cod* → cod(g)", "rev-vdW-DF2": [2.07, 2.07, -2.9, 0.9, 3.6], "r²SCAN+rVV10": [2.54, 2.54, -7.9, -3.2, 0.1], "optB88-vdW": [1.95, 1.95, -1.6, 2.0, 4.5], "RPBE": [-0.05, 0.0, 13.0, 13.1, 13.1], "log10_prefactor": 19.2}], "(Cp)*": [{"step": "(Cp)* → cyclo[CCHCHCHCH]* + H*", "rev-vdW-DF2": [0.6, 1.15, 2.8, 4.7, 6.0], "r²SCAN+rVV10": [0.56, 1.15, 2.8, 4.7, 6.0], "optB88-vdW": [0.66, 1.21, 2.1, 4.1, 5.6], "RPBE": [0.68, 1.21, 2.2, 4.2, 5.6], "bonds_at_the_saddle": "C–H 1.57 Å", "log10_prefactor": 14.8}, {"step": "(Cp)* → CHCHCHCHCH*", "rev-vdW-DF2": [0.11, 1.13, 1.6, 3.7, 5.1], "r²SCAN+rVV10": [0.09, 1.17, 1.3, 3.4, 4.8], "optB88-vdW": [0.15, 1.19, 1.0, 3.2, 4.7], "RPBE": [0.19, 1.21, 0.9, 3.0, 4.5], "bonds_at_the_saddle": "C–C 2.02 Å", "log10_prefactor": 13.6}]}, "the_precursor_alone": {"about": "One dose and purge of the precursor on the clean face at 400 °C, in rev-vdW-DF2's simulation.", "gases_given_off_less_taken_up_per_nm2": {"H2(g)": 7.1, "Ir(cod)Cp(g)": -1.4}, "left_on_each_nm2": {"CCHCHC*": 2.6, "CCHCHCHC*": 1.4, "CCH2CH2CCCHCHC*": 0.14}, "one_of_its_routes": "Ir(cod)Cp(g) → Ir(s) + CCHCHCHC* + 2 CCHCHC* + 5 H2(g)", "steps": [{"step": "Ir(cod)Cp(g) → Ir(cod)(Cp)*", "values": "as above"}, {"step": "Ir(cod)(Cp)* → Ir(cyclo[CCHCHCHCH])(cod)* + H*", "values": "as above"}, {"step": "Ir(cyclo[CCHCHCHCH])(cod)* → Ir(cod)* + cyclo[CCHCHCHCH]*", "values": "as above"}, {"step": "Ir(cod)* → Ir(cyclo[CCH2CH2CHCHCH2CH2CH])* + H*", "values": "as above"}, {"step": "Ir(cyclo[CCH2CH2CHCHCH2CH2CH])* → Ir* + cyclo[CCH2CH2CHCHCH2CH2CH]*", "values": "as above"}, {"step": "cyclo[CCH2CH2CHCHCH2CH2CH]* → cyclo[CCH2CH2CHCCH2CH2CH]* + H*", "values": "as above"}, {"step": "cyclo[CCH2CH2CHCCH2CH2CH]* → cyclo[CCH2CH2CHCCHCH2CH]* + H*", "values": "as above"}, {"step": "cyclo[CCH2CH2CHCCHCH2CH]* → cyclo[CCCH2CH2CCHCH2CH]* + H*", "values": "as above"}, {"step": "cyclo[CCCH2CH2CCHCH2CH]* → cyclo[CCCH2CH2CCCH2CH]* + H*", "values": "as above"}, {"step": "cyclo[CCCH2CH2CCCH2CH]* → CCH2CH2CCCH2CHC*", "values": "as above"}, {"step": "CCH2CH2CCCH2CHC* → CCH2CH2CCCHCHC* + H*", "values": "as above"}, {"step": "CCH2CH2CCCHCHC* → CCH2CH2C* + CCHCHC*", "values": "as above"}, {"step": "cyclo[CCHCHCHCH]* → CHCHCHCHC*", "values": "as above"}, {"step": "CHCHCHCHC* → CCHCHCHC* + H*", "values": "as above"}, {"step": "CCH2CH2C* → CCH2CHC* + H*", "values": "as above"}, {"step": "CCH2CHC* → CCHCHC* + H*", "values": "as above"}, {"step": "2 H* → H2*", "times": "5", "values": "as above"}, {"step": "H2* → H2(g)", "times": "5", "values": "as above"}, {"step": "Ir* → Ir(s)", "values": "as above"}]}, "by_thermodynamics": {"about": "Each reactant's most favourable overall reaction by itself or with the film, whatever its rate, among the calculated solids and this network's gases, by rev-vdW-DF2's free energy at 300 °C.", "Ir(cod)Cp": {"reaction": "Ir(cod)Cp(g) → Ir(s) + 35/4 C(s) + 17/4 CH4(g)", "electronic energy, and free energy at 200, 300 and 400 °C with each gas at 1 bar, in eV": {"rev-vdW-DF2": [-5.72, -8.02, -8.45, -8.87], "r²SCAN+rVV10": [-5.9, -8.21, -8.64, -9.05], "optB88-vdW": [-5.9, -8.2, -8.63, -9.05], "RPBE": [-4.98, -7.28, -7.71, -8.12]}, "agreement": "The functionals agree on the sign at 300 °C, where they differ by up to 0.93 eV, or 11% of its mean size."}, "CH3CH2I": {"reaction": "CH3CH2I(g) → C(s) + CH4(g) + HI(g)", "electronic energy, and free energy at 200, 300 and 400 °C with each gas at 1 bar, in eV": {"rev-vdW-DF2": [-0.24, -0.93, -1.03, -1.14], "r²SCAN+rVV10": [-0.23, -0.91, -1.02, -1.12], "optB88-vdW": [-0.24, -0.92, -1.03, -1.14], "RPBE": [-0.18, -0.86, -0.97, -1.08]}, "agreement": "The functionals agree on the sign at 300 °C, where they differ by up to 0.06 eV, or 6% of its mean size."}, "H2": "none"}, "decomposition_in_the_gas": {"method": "Single points in Gaussian bases in our DFT code, on PBE0-D3(BJ) structures, for the single steps that a search with the learned potential OrbMol-v2 found likeliest. Saddles have transition-state theory's rates, and bonds that break without one a ceiling, from rejoining at every collision. The rates are for 10 Pa of the vapour in 100 Pa of N2, and are forward ones alone, so less is lost where the products rejoin. Surfaces, chains and routes of several steps aren't counted, and can be far faster. Against 5 measured rates of silanes' and aluminium alkyls' eliminations at high pressure, the rates were off by a mean factor of 18.1 in ωB97M-V, 19.8 in PBE0-D3(BJ) and 86.0 in r²SCAN-D4. As free-energy barriers, in ωB97M-V, 8 differences between them of over 0.2 eV (0.68 on average) were 29% off, and 100% had the right sign. So ωB97M-V missed our pass mark (tenfold, with differences under 50% off and 85% right in sign). No transition metal's rate was checked, nor the slowing at low pressure. These rates aren't in the simulation.", "Ir(cod)Cp": {"fastest_at_400_°C": "Ir(cod)Cp → Ir(cyclo[CH2CH2CHCHCH2CHCHCH])Cp + H", "doubts": ["A cyclic diene can pass its hydrogens to the metal and on to another ligand, or lose them as H2, in several steps, which the total lacks."], "log10 of a ceiling on the calculated channels' forward rate per second at 200, 300 and 400 °C": {"ωB97M-V": [-25.0, -17.6, -12.3], "PBE0-D3(BJ)": [-23.2, -16.1, -11.0], "r²SCAN-D4": [-22.3, -15.3, -10.4], "ωB97M(2)": [-25.1, -17.7, -12.4]}}, "CH3CH2I": {"fastest_at_400_°C": "CH3CH2I → C2H5 + I", "log10 of a ceiling on the calculated channels' forward rate per second at 200, 300 and 400 °C": {"ωB97M-V": [-9.1, -5.1, -2.4], "PBE0-D3(BJ)": [-9.4, -5.3, -2.5], "r²SCAN-D4": [-8.0, -4.2, -1.5], "ωB97M(2)": [-10.2, -6.0, -3.1], "CCSD(T)": [-10.0, -5.8, -3.0]}}, "H2": {"fastest_at_400_°C": "H2 → 2 H", "log10 of a ceiling on the calculated channels' forward rate per second at 200, 300 and 400 °C": {"ωB97M-V": [-39.8, -31.6, -25.8], "PBE0-D3(BJ)": [-38.0, -30.1, -24.5], "r²SCAN-D4": [-39.4, -31.3, -25.6], "ωB97M(2)": [-39.8, -31.6, -25.8], "CCSD(T)": [-40.2, -31.9, -26.1]}}}}, "simulated_growth": {"about": "Simulated every 25 °C. Growth is the metal's atoms a nm² in the last cycle, and counts from 0.15. It's unlimited, as in chemical vapour deposition, if it's over 30 or if a dose of the precursor by itself still deposits over a quarter as much after 200 to 1,900 s of it, on the shared steps, which lack any traps or routes that this cycle's add. That deposit may then still be changing, by tenfold or more. What one reactant deposits otherwise is named at about that share, and etching is a net loss of the metal. Such rates assume an endless supply of gas. Self-limited growth needn't be saturated, since the cycle may clear the residues that stop a reactant by itself. A window is where growth is self-limited, the metal's share of the deposit is within 9 at.% of the film's, the precursor doesn't go on depositing with its residues, and no foreign solid is named. One is named only if it's favoured at the end of every dose (in unlimited growth, of the precursor's), among the elements and the incomplete set of compounds, nearly all binary, that were calculated. The face also has to hold over one atom a nm² of each of its foreign elements, even if only in whole ligands, so a solid may be favoured within a window too. Of several, the one that gains most for each of its atoms is named, though another may be more stable. Where the cycles swing, and no solid passes that test in all of them, one that passes it in over half of them is named. All four functionals put every checked deposition from a halide, a carbonyl or RuO4 too far uphill, by about half of its enthalpy's mean size, so a lack of growth, or etching, may be false even where they agree.", "doubt": "The precursor's carbon has no sink in the model's main runs, so any that stays shuts the face, and limits the growth by assumption. A lack of deposition by the precursor alone, or a window's upper end, is therefore no sign that it's stable. In the other limit, if its carbon can also become graphite with no barrier, which may be too easy, the precursor alone first goes on depositing at 450 °C in rev-vdW-DF2. Only bare C atoms and chains become graphite, so any other fragments can jam the face, and delay that by over 100 K. At 375 °C in r²SCAN+rVV10 the cycles don't settle, but swing, and their mean is given. Such swings need the model's uniform layer, and may not be real.", "rev-vdW-DF2": {"outcomes": {"50 to 200 °C": "no growth of Ir", "225 to 325 °C": "no growth of Ir, with solid C favoured", "350 to 650 °C": "self-limited growth, with solid C favoured"}, "°C": [100, 150, 200, 250, 300, 350, 400], "Ir in a cycle": [0, 0, 0, 0.0089, 0.064, 0.18, 0.87], "Ir from the precursor alone, with no sink for its carbon": [0, 0, 0, 0.0053, 0.0059, 0, 0], "Ir from the precursor alone, if its residues can form solids, and its carbon graphite, with no barrier": [0, 0, 0, 0.0053, 0.0059, 0, 0], "C left in broken ligands by its first dose": [8.3, 8.4, 8.6, 11, 17, 19, 19], "at_325_°C_where_the_cycles_give_no_growth": {"left_on_each_nm2": {"CCHCHC*": 3.9, "I*": 3.9, "C*": 0.33}, "most_limiting_step": "CH3* + H* → CH4*, in the dose and purge of H2. Its barrier on the bare face is 0.71 eV. Made ten times faster both ways, it raises the growth a few cycles later from 0.11 to 0.69, the most of 35 tried that pile up no residue. Over the last 20 of 200 more cycles the mean growth is 0.69 with that haste, and 0.11 without."}}, "r²SCAN+rVV10": {"outcomes": {"50 to 300 °C": "no growth of Ir", "325 °C": "self-limited growth", "350 °C": "self-limited growth, with solid C favoured", "375 to 650 °C": "self-limited growth"}, "°C": [100, 150, 200, 250, 300, 350, 400], "Ir in a cycle": [0, 0, 0, 0.0054, 0.13, 0.72, 1.3], "Ir from the precursor alone, with no sink for its carbon": [0, 0, 0, 0, 0.0072, 0, 0], "Ir from the precursor alone, if its residues can form solids, and its carbon graphite, with no barrier": [0, 0, 0, 0, 0.0072, 0, 0], "where_the_layer_swings_from_cycle_to_cycle_so_that_the_last_ones'_mean_is_given": "350 to 375 °C", "C left in broken ligands by its first dose": [8.4, 8.5, 8.6, 11, 19, 20, 20], "at_300_°C_where_the_cycles_give_no_growth": {"left_on_each_nm2": {"I*": 4.6, "Ir(cyclo[CCH2CH2CHCHCH2CH2CH])*": 1.9, "CCHCHC*": 0.4, "C*": 0.3}}}, "optB88-vdW": {"outcomes": {"50 to 75 °C": "no growth of Ir", "100 °C": "no growth of Ir, with solid C favoured", "125 °C": "no growth of Ir", "150 °C": "no growth of Ir, with solid C favoured", "175 °C": "no growth of Ir", "200 to 275 °C": "no growth of Ir, with solid C favoured", "300 to 625 °C": "self-limited growth, with solid C favoured", "650 °C": "self-limited growth"}, "°C": [100, 150, 200, 250, 300, 350, 400], "Ir in a cycle": [0, 0, 0, 0.034, 0.31, 0.94, 1.3], "Ir from the precursor alone, with no sink for its carbon": [0, 0, 0, 0.013, 0, 0, 0], "Ir from the precursor alone, if its residues can form solids, and its carbon graphite, with no barrier": [0, 0, 0, 0.013, 0, 0, 0], "C left in broken ligands by its first dose": [8.3, 8.3, 8.4, 9.4, 16, 19, 21], "at_275_°C_where_the_cycles_give_no_growth": {"left_on_each_nm2": {"I*": 4.1, "CCHCHC*": 2.9, "CCH2CH2CCCHCHC*": 0.39, "C*": 0.24}, "most_limiting_step": "CCH2CH2C* → 2 CH2C*, in the dose and purge of H2. Its barrier on the bare face is 1.48 eV. Made ten times faster both ways, it raises the growth a few cycles later from 0.11 to 0.31, the most of 40 tried that pile up no residue. Over the last 20 of 200 more cycles the mean growth is 0.3 with that haste, and 0.11 without."}}, "RPBE": {"outcomes": {"50 to 125 °C": "no growth of Ir", "150 to 525 °C": "no growth of Ir, with solid C favoured", "550 to 650 °C": "no growth of Ir"}, "°C": [100, 150, 200, 250, 300, 350, 400], "Ir in a cycle": [0, 0, 0, 0, 0, 0, 0], "Ir from the precursor alone, with no sink for its carbon": [0, 0, 0, 0, 0, 0, 0], "Ir from the precursor alone, if its residues can form solids, and its carbon graphite, with no barrier": [0, 0, 0, 0, 0, 0, 0], "C left in broken ligands by its first dose": [0, 0, 0, 0, 0, 0, 0], "at_400_°C_where_the_cycles_give_no_growth": {"left_on_each_nm2": {"C*": 3.1}, "most_limiting_step": "Ir(cod)(Cp)* → Ir(cyclo[CCHCHCHCH])(cod)* + H*, in the dose and purge of Ir(cod)Cp. Its barrier on the bare face is 0.04 eV. Made ten times faster both ways, it raises the growth a few cycles later from 3e-05 to 0.00011, the most of 43 tried that pile up no residue. Over the last 20 of 200 more cycles the mean growth is 0.00011 with that haste, and 3e-05 without."}}, "rev-vdW-DF2, if every adsorbate crowds every other": {"50 to 125 °C": "no growth of Ir", "150 to 375 °C": "no growth of Ir, with solid C favoured", "400 to 650 °C": "self-limited growth, with solid C favoured"}, "rev-vdW-DF2, if a metal atom can join or leave the film with one halogen, as at a kink": {"50 to 200 °C": "no growth of Ir", "225 to 325 °C": "no growth of Ir, with solid C favoured", "350 to 650 °C": "self-limited growth, with solid C favoured"}}, "one_simulated_cycle": {"about": "Cycle 55 of rev-vdW-DF2's simulation at 375 °C, on each nm². Only the largest amounts are given.", "doses": [{"dose": "Ir(cod)Cp", "gases_given_off_less_taken_up": {"H2(g)": 1.5, "Ir(cod)Cp(g)": -0.39}, "left_after_its_purge": {"CCHCHC*": 3.8, "I*": 2.9, "CCHCHCHC*": 0.42, "CCH2CH2CCCHCHC*": 0.1}}, {"dose": "CH3CH2I", "gases_given_off_less_taken_up": {"CH3CH2I(g)": -0.076, "C2H4(g)": 0.072, "H2(g)": 0.052}, "left_after_its_purge": {"CCHCHC*": 3.8, "I*": 3.0, "CCHCHCHC*": 0.42, "CCH2CH2CCCHCHC*": 0.096}}, {"dose": "H2", "gases_given_off_less_taken_up": {"H2(g)": -7.6, "CH4(g)": 4.3, "C2H4(g)": 0.41, "HI(g)": 0.076}, "left_after_its_purge": {"I*": 2.9, "CCHCHC*": 2.9, "C*": 1.2}}]}, "simulated_window_up_to_400_°C": {"rev-vdW-DF2": "none", "r²SCAN+rVV10": "325 and 375 to 400 °C", "optB88-vdW": "none", "RPBE": "none", "agreement": "The functionals disagree on whether there is one.", "rev-vdW-DF2, if every adsorbate crowds every other": "none", "rev-vdW-DF2, if a metal atom can join or leave the film with one halogen, as at a kink": "none", "what the precursor's own deposition leaves of each window if its carbon can also become graphite with no barrier": {"r²SCAN+rVV10": "325 and 375 to 400 °C"}, "self-limited growth, without the window's other conditions": {"rev-vdW-DF2": "350 to 400 °C", "r²SCAN+rVV10": "325 to 400 °C", "optB88-vdW": "300 to 400 °C", "RPBE": "none"}}}